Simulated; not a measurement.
{"subject": "A step of wet etching: the Ga–O bond of Ga(OH)₂(H₂O)–OSn(OH)₃, attacked in water by water, with 3 further water molecules", "context": "The cluster is a free molecule that stands for one site of an oxide of In, Ga, Zn or Sn, such as IGZO or ITO, with no lattice to hold it. A metal starts with at most four neighbours here, fewer than it has in many solids, and so may react far more easily than its film. Its levels include its uptake of water, which is taken to be fast, so they aren't like for like with a nonmetal's. It can take up only the case's own few waters, which it shares with any second metal, so it may still have too few. The etchant is met in rinses and every aqueous bath. Clusters and etchants are crossed systematically, so this needn't be a workable etch, and one step's rate isn't a film's etch rate.", "cluster_smiles": "[OH][Sn]([OH])([OH])[O:2][Ga:1]([OH])([OH])<-[OH2]", "etchant_smiles": "[OH2:3]", "numbered_atoms": "1 is the centre, 2 leaves it, and 3 or an atom like it attacks. Protons on N, O, S and halogens are free to move, so the names are of the starting forms.", "total_charge": 0, "method": {"search": "A learned potential (OrbMol-v2), with a correction for the solvent that we fitted to DFT, searched at random for the complexes, intermediates and saddles, with protons passing directly or by way of the other molecules. It kept only paths on which the named etchant breaks the named bond, though a water may bind the centre too, and which leave the cluster's other bonds whole. So an attack by another of the molecules, on another bond or on a capping group may be faster. It also left out structures with a further bridge to a metal, which can be much lower. Most of that search ran on a quicker network that we taught to copy the potential, which then refined the lowest. A second search tried more of the waters on each metal, and other ways of sharing them and their protons, at the minima and saddles of the likelier paths, and a third did so again at those that then seemed to decide the barrier. DFT converged those that seemed clearly lower, and ωB97M-V chose among them. B3LYP-D4 binds each of a metal's ligands about 10 kJ/mol more weakly than ωB97M-V. That, and its liking for H₃O⁺, were then allowed for in choosing those forms, the paths and the side wells. All structures are closed shells, so no path by way of radicals, or of the solid's own electrons and holes, was searched.", "structures_and_vibrations": "B3LYP-D4 in PySCF, in a C-PCM continuum of water with SMD's radii (but at least 2 Å for metals), then converged the lowest candidates, followed each saddle downhill to both its ends by relaxations in short steps, and gave the vibrations, by differences of its forces. Its basis is def2-SVP on H to F, and def2-TZVP on heavier atoms without the main groups' f functions, with diffuse functions on N, chalcogens and halogens. Every structure, vibration and energy here is from DFT or beyond. ", "energies": "Final energies are single points by PySCF, in the def2-TZVPD basis with density fitting, in SMD's continuum of water at 25 °C, with SMD18's radii for Br and I and at least 2 Å for each metal. Elements past Kr have def2's scalar-relativistic core potentials, and there is no other relativity, no spin–orbit coupling and no counterpoise correction. The second continuum is C-PCM, with 1.2 times the van der Waals radii (1.32 Å for H, and at least 2.4 Å for metals) and no surface tensions. The values in a vacuum are on the same structures. There most ions with two or more negative charges don't bind their last electrons, which only the basis holds in. CCSD(T) is a composite estimate of its basis limit in a vacuum, with ωB97M-V's solvation energy added: Hartree–Fock in quadruple zeta, MP2's correlation extrapolated from triple and quadruple zeta (both by PySCF), and Psi4's DLPNO-CCSD(T) less its local MP2 in triple zeta, with its normal cut-offs, but for a tight one on pairs and looser ones on triples. The bases are jun-cc-pV(n+d)Z for H, B to F and Al to Cl, cc-pwCVnZ for the d block, and aug-cc-pwCVnZ less its highest diffuse shell for the heavier p block, with core potentials from Cu on. The d block's outer cores and the heavier p block's d shells are correlated, and other cores are frozen. On 14 small reactions of ours, the local approximation was 0.014 eV (0.6% of their mean size) from canonical CCSD(T) on average, and at most 0.04 eV (3%), and bound every complex a little too weakly.", "charges_and_bond_orders": "Charges, Wiberg's bond orders (both in intrinsic atomic orbitals) and frontier levels are ωB97M-V's in SMD. Atoms are numbered by their lines in that point's own structure, and angles are in degrees.", "free_energies": "A free energy adds to each method's energy the zero-point and thermal terms of a rigid rotor and harmonic oscillator, with Grimme's free-rotor entropy for soft modes, at 1 mol/L. Each state is the lowest arrangement that was found for it, with no symmetry number or entropy of conformers, so values are for one bond. Changes of conformer and of hydrogen bonds, the moves of protons away from an intermediate's centre or within the reactants' and products' complexes, and a metal's uptake of water are all taken to be fast.", "barriers_and_rates": "The barrier is the largest rise in free energy along the path, from the separate reactants, their complex, or any intermediate that is reached before that rise's top. B3LYP-D4, with estimated thermal terms, judges which minima off the path are so reached. But where such a minimum seemed deep enough to raise the barrier, and its way in lay within about 30 kJ/mol of that top, ωB97M-V at 25 °C settles it for all methods. Every method's barrier is along the path that is lowest by ωB97M-V, which needn't be its own lowest. Rates are Eyring's, with no tunnelling or recrossing. The continuum is that of pure water at 25 °C at every temperature, which is a rough stand-in for a hot or concentrated bath, and its own entropy is counted in the energy. Bringing molecules together costs a gas's entropy here, so a barrier from the separate reactants probably grows too fast with temperature, by roughly 15 kJ/mol in 100 K, and these rates give no reliable activation energy."}, "known_errors": "These calculations missed their check against measurements, in every method. On 31 measured rates of molecules in water, ωB97M-V's barriers are 13 kJ/mol (17%) off on average, which is over a hundredfold in rate. It orders 49 of 53 clearly different pairs of molecules' rates rightly, but its differences are about as far off as the measured ones are large. Against 19 etch rates of Si, Ge and their compounds, each taken as one site's barrier, it's 27 kJ/mol (30%) off, and orders only 16 of 21 clear pairs rightly, so it doesn't predict selectivities. Its 22 activation energies are 30 kJ/mol (51%) too low on average. No molecule tested an oxidation, fluoride's attack on Si, or any bond of Si or Ge but Si–O, and nothing tested HfO₂, ZrO₂, a low-k film or any III–V compound but AlN. For metals, ωB97M-V's barriers are 15 kJ/mol (29%) too low on average for eight exchanges on dissolved Al and Ga. Against nine etch rates of metals' oxides they are 44 (54%) too low, and order only 8 of 14 clear pairs rightly. In our own tests, three new searches in place of the one, with an earlier and less thorough way of following them up, moved 102 barriers by 4 kJ/mol (6%) on average, 13 of them by over 10, and by at most 26. Converging and vibrating the structures again in a triple-zeta basis on every atom moved 21 smaller cases' barriers by 1.2 kJ/mol (1.4%) on average, and by at most 4. The forces leave out the grid's response. Adding it, on a finer grid, moved 34 structures' free energies by 0.3 kJ/mol on average (0.4% of a typical barrier), and by at most 3.", "separate_reactants": {"about": "The zero of every level is the cluster alone at 1 mol/L, and the etchant together with its waters at 13.8 mol/L, which is pure water's 55.3 shared among such clusters, each in the continuum. Its metal has taken up no more water there, so the other levels include any that it then binds.", "cluster": {"centre": "Ga2", "centre's_charge": 1.39, "centre's_neighbours": [{"atoms": "Ga2–O5", "group": "O(Sn), which leaves", "length_ang": 1.844, "bond_order": 0.67, "charge": -1.02, "hydrogen_bonds_accepted": 0}, {"atoms": "Ga2–O1", "group": "OH", "length_ang": 1.831, "bond_order": 0.7, "charge": -0.94, "hydrogen_bonds_accepted": 0, "angle_from_the_leaving_atom": 111}, {"atoms": "Ga2–O3", "group": "OH", "length_ang": 1.832, "bond_order": 0.7, "charge": -0.94, "hydrogen_bonds_accepted": 0, "angle_from_the_leaving_atom": 116}, {"atoms": "Ga2–O4", "group": "OH₂", "length_ang": 2.006, "bond_order": 0.39, "charge": -0.7, "hydrogen_bonds_accepted": 0, "angle_from_the_leaving_atom": 103}], "highest_filled_eV": -10.922, "lowest_empty_eV": -0.224}, "etchant_with_its_waters": {"molecules": "4 H₂O", "highest_filled_eV": -11.552}}, "mechanism": "hydrolysis, in which the metal's uptake of water isn't counted as a step of its own", "lowest_path_found": [{"point": "the reactants' complex", "molecules": "GaSnH₁₃O₁₀ + H₂O", "free_energy_at_25_C_kJ_per_mol": {"ωB97M-V": -72.4, "PBE0-D3(BJ)": -58.9, "r²SCAN-D4": -84.4, "LC-ωPBE-D3(BJ)": -65.9, "ωB97M-V in C-PCM": -81.6}, "energy_without_thermal_terms_by_ωB97M-V_kJ_per_mol": -141.2, "centre": "Ga6", "centre's_charge": 1.35, "centre's_neighbours": [{"atoms": "Ga6–O5", "group": "OH(Sn), which leaves", "length_ang": 1.923, "bond_order": 0.49, "charge": -0.84, "hydrogen_bonds_accepted": 0}, {"atoms": "Ga6–O7", "group": "OH", "length_ang": 1.873, "bond_order": 0.59, "charge": -0.88, "hydrogen_bonds_accepted": 1, "angle_from_the_leaving_atom": 109}, {"atoms": "Ga6–O8", "group": "OH", "length_ang": 1.839, "bond_order": 0.71, "charge": -0.93, "hydrogen_bonds_accepted": 0, "angle_from_the_leaving_atom": 123}, {"atoms": "Ga6–O10", "group": "OH₂", "length_ang": 2.083, "bond_order": 0.35, "charge": -0.71, "hydrogen_bonds_accepted": 0, "angle_from_the_leaving_atom": 87}, {"atoms": "Ga6–O12", "group": "OH₂", "length_ang": 2.075, "bond_order": 0.35, "charge": -0.72, "hydrogen_bonds_accepted": 0, "angle_from_the_leaving_atom": 88}]}, {"point": "saddle 1", "what": "Between the two ends of its descents, Ga6–O5 breaks.", "unstable_mode_per_cm": "32i", "that_mode_mostly_changes": ["O5–Ga6"], "free_energy_at_25_C_kJ_per_mol": {"ωB97M-V": -39.0, "PBE0-D3(BJ)": -29.1, "r²SCAN-D4": -51.8, "LC-ωPBE-D3(BJ)": -35.8, "ωB97M-V in C-PCM": -48.5}, "energy_without_thermal_terms_by_ωB97M-V_kJ_per_mol": -96.6, "centre": "Ga6", "centre's_charge": 1.36, "centre's_neighbours": [{"atoms": "Ga6–O5", "group": "OH(Sn), which leaves", "length_ang": 2.888, "bond_order": 0.09, "charge": -0.86, "hydrogen_bonds_accepted": 1}, {"atoms": "Ga6–O7", "group": "OH", "length_ang": 1.835, "bond_order": 0.7, "charge": -0.94, "hydrogen_bonds_accepted": 0, "angle_from_the_leaving_atom": 73}, {"atoms": "Ga6–O8", "group": "OH", "length_ang": 1.853, "bond_order": 0.68, "charge": -0.95, "hydrogen_bonds_accepted": 0, "angle_from_the_leaving_atom": 170}, {"atoms": "Ga6–O9", "group": "OH₂", "length_ang": 1.949, "bond_order": 0.44, "charge": -0.72, "hydrogen_bonds_accepted": 0, "angle_from_the_leaving_atom": 74}, {"atoms": "Ga6–O12", "group": "OH", "length_ang": 1.867, "bond_order": 0.59, "charge": -0.86, "hydrogen_bonds_accepted": 1, "angle_from_the_leaving_atom": 75}]}, {"point": "the products' complex", "molecules": "SnH₉O₆⁺ + GaH₄O₄⁻ + H₂O", "free_energy_at_25_C_kJ_per_mol": {"ωB97M-V": -54.5, "PBE0-D3(BJ)": -50.3, "r²SCAN-D4": -69.4, "LC-ωPBE-D3(BJ)": -55.0, "ωB97M-V in C-PCM": -56.8}, "energy_without_thermal_terms_by_ωB97M-V_kJ_per_mol": -113.2, "centre": "Ga6", "centre's_charge": 1.38, "centre's_neighbours": [{"atoms": "Ga6–O5", "group": "OH₂(Sn), which leaves", "length_ang": 3.589, "bond_order": 0, "charge": -0.73, "hydrogen_bonds_accepted": 0}, {"atoms": "Ga6–O7", "group": "OH", "length_ang": 1.87, "bond_order": 0.59, "charge": -0.86, "hydrogen_bonds_accepted": 1}, {"atoms": "Ga6–O8", "group": "OH", "length_ang": 1.868, "bond_order": 0.6, "charge": -0.88, "hydrogen_bonds_accepted": 1}, {"atoms": "Ga6–O9", "group": "OH", "length_ang": 1.888, "bond_order": 0.55, "charge": -0.84, "hydrogen_bonds_accepted": 2}, {"atoms": "Ga6–O12", "group": "OH", "length_ang": 1.839, "bond_order": 0.72, "charge": -0.93, "hydrogen_bonds_accepted": 0}]}], "barrier": {"at_25_C_kJ_per_mol": {"ωB97M-V": 33.4, "PBE0-D3(BJ)": 29.9, "r²SCAN-D4": 32.6, "LC-ωPBE-D3(BJ)": 30.1, "ωB97M-V in C-PCM": 33.0}, "range_over_the_methods_kJ_per_mol": 3.5, "that_range_as_percent_of_ωB97M-V's_barrier": 10, "by_ωB97M-V_it_runs": "from the reactants' complex to saddle 1", "its_parts_by_ωB97M-V_kJ_per_mol": {"energy_in_a_vacuum": 45.3, "the_continuum": -0.7, "zero_point_energy": -8.4, "thermal_enthalpy": 0.9, "minus_T_times_entropy": -3.7}, "the_same_rise_by_the_structures'_B3LYP-D4_kJ_per_mol": 34.5}, "rates": [{"celsius": 25, "barrier_by_ωB97M-V_kJ_per_mol": 33.4, "log10_of_the_rate_per_second_in_pure_water": {"ωB97M-V": 6.9, "PBE0-D3(BJ)": 7.6, "r²SCAN-D4": 7.1, "LC-ωPBE-D3(BJ)": 7.5, "ωB97M-V in C-PCM": 7.0}}, {"celsius": 80, "barrier_by_ωB97M-V_kJ_per_mol": 33.2, "log10_of_the_rate_per_second_in_pure_water": {"ωB97M-V": 8.0, "PBE0-D3(BJ)": 8.5, "r²SCAN-D4": 8.1, "LC-ωPBE-D3(BJ)": 8.4, "ωB97M-V in C-PCM": 8.0}}, {"celsius": 160, "barrier_by_ωB97M-V_kJ_per_mol": 33.0, "log10_of_the_rate_per_second_in_pure_water": {"ωB97M-V": 9.0, "PBE0-D3(BJ)": 9.4, "r²SCAN-D4": 9.1, "LC-ωPBE-D3(BJ)": 9.4, "ωB97M-V in C-PCM": 9.0}}], "net_reaction": {"about": "That bond's reaction with the neutral reagent, between separate molecules in the continuum with no explicit water, each at 1 mol/L but for water, which is pure. Against eight measured equilibria, ωB97M-V's net reactions are 28 kJ/mol (109%) too favourable for the four in which HF replaces a borate's OH, and 6 (47%) off on average for the rest.", "smiles": "O + [OH][Ga]([OH])(<-[OH2])[O][Sn]([OH])([OH])[OH] >> [OH][Ga]([OH])([OH])<-[OH2] + [OH][Sn]([OH])([OH])[OH]", "free_energy_at_25_C_kJ_per_mol": {"ωB97M-V": -2.6, "PBE0-D3(BJ)": 0.6, "r²SCAN-D4": 1.3, "LC-ωPBE-D3(BJ)": -0.8, "CCSD(T)": -0.9, "ωB97M-V in C-PCM": 2.8}, "energy_without_thermal_terms_by_ωB97M-V_kJ_per_mol": 31.8}, "starts_in_the_search": 13428, "series": ["Ga(OH)₂(H₂O) bound to a metal through O, in which what changes is the group that leaves", "Ga(OH)₂(H₂O)–OSn(OH)₃ with each etchant"], "structures_ang": {"the separate cluster": ["O -2.381 1.336 1.273", "Ga -0.571 1.055 1.256", "O 0.352 1.972 2.545", "O -0.323 -0.885 1.705", "O 0.093 1.187 -0.459", "Sn 0.499 -0.240 -1.719", "O -0.702 -0.440 -3.279", "O 2.225 -0.021 -2.659", "O 0.503 -1.881 -0.553", "H -2.714 1.474 2.173", "H 1.310 1.914 2.405", "H 0.316 -1.042 2.421", "H -0.012 -1.418 0.903", "H -1.635 -0.501 -3.011", "H 2.954 0.146 -2.037", "H 0.086 -2.656 -0.966"], "the reactants' complex": ["O 2.518 0.531 0.254", "Sn 1.418 -0.668 -0.996", "O -0.103 -1.680 -1.950", "O 0.213 1.182 -1.485", "O 0.125 -0.855 0.737", "Ga -1.716 -0.326 0.915", "O -2.090 1.015 -0.338", "O -2.877 -1.102 2.111", "O 2.452 -2.336 -0.475", "O -1.065 1.097 2.290", "O 1.043 2.393 1.441", "O -2.206 -1.777 -0.484", "O 2.505 -0.274 -2.675", "H 3.295 0.880 -0.211", "H -0.225 -1.362 -2.858", "H 0.646 1.984 -1.148", "H -0.725 1.178 -1.072", "H -2.817 -0.682 2.981", "H 2.054 -3.122 -0.880", "H 1.559 2.776 2.165", "H -1.746 1.745 2.530", "H -0.258 1.627 1.980", "H 0.635 -0.682 1.543", "H -2.286 -2.664 -0.099", "H -2.723 0.710 -1.005", "H -1.427 -1.813 -1.144", "H 2.156 0.506 -3.134", "H 1.645 1.719 1.007"], "saddle 1": ["O -1.033 -2.349 2.182", "Sn 0.250 -0.956 1.454", "O 1.490 0.717 0.782", "O 1.783 -1.234 2.748", "O -1.070 -0.090 0.148", "Ga -0.272 0.423 -2.580", "O -2.047 0.871 -2.455", "O 0.258 0.446 -4.355", "O 0.068 -1.469 -2.259", "O -0.540 0.561 2.938", "O -1.615 2.303 1.238", "O 0.897 1.450 -1.547", "O 0.947 -2.200 -0.038", "H -1.586 -1.975 2.886", "H 2.444 0.545 0.840", "H 1.626 -2.036 3.271", "H -2.300 0.936 -1.522", "H -0.084 1.224 -4.819", "H 1.911 -2.305 -0.014", "H -1.872 -0.632 0.102", "H 0.136 0.891 3.554", "H -0.919 1.358 2.462", "H -1.481 1.510 0.653", "H -1.000 2.974 0.903", "H 1.681 1.699 -2.060", "H 1.283 1.019 -0.194", "H 0.481 -1.779 -1.339", "H 0.561 -1.903 -2.975"], "the products' complex": ["O 2.941 1.004 -1.952", "Sn 1.997 0.680 -0.196", "O 0.680 0.387 1.546", "O 2.794 2.249 0.801", "O 0.400 2.000 -0.895", "Ga -2.445 -0.061 -0.162", "O -1.993 1.753 -0.128", "O -1.585 -0.569 -1.741", "O -1.517 -0.919 1.240", "O 0.199 -2.896 0.551", "O 0.871 -0.927 -1.089", "O -4.268 -0.297 -0.088", "O 3.264 -0.704 0.553", "H 2.780 0.274 -2.569", "H 0.485 1.213 2.020", "H 2.358 3.077 0.547", "H -2.136 2.168 0.735", "H -1.926 -1.400 -2.105", "H -0.205 -0.123 1.449", "H -0.580 1.902 -0.549", "H -0.498 -2.288 0.908", "H 0.813 -3.041 1.287", "H 0.358 2.058 -1.864", "H 0.763 -1.718 -0.480", "H -4.500 -1.227 0.051", "H -0.084 -0.734 -1.412", "H 3.066 -0.886 1.485", "H -2.033 -0.977 2.058"]}, "run_times": ["search by a learned potential (OrbMol-v2) plus a model of solvation (28 atoms): 539 s on 32 vCPUs (AMD EPYC).", "convergence of saddles, with the descents to their ends, by B3LYP-D4 in C-PCM water, in PySCF, 2 runs (28 atoms): 623 to 800 s each on 16 vCPUs (AMD EPYC).", "relaxation of the lowest candidates by B3LYP-D4 in C-PCM water, in PySCF, 4 runs (28 atoms): 373 to 631 s each on 16 vCPUs (AMD EPYC, Intel Xeon).", "search by a learned potential (OrbMol-v2) plus a model of solvation, 5 runs (12 to 28 atoms): 147 to 1,050 s each on 16 vCPUs (AMD EPYC).", "vibrations by B3LYP-D4 in C-PCM water, in PySCF, 3 runs (28 atoms): 826 to 1,110 s each on 32 vCPUs (AMD EPYC, Intel Xeon).", "def2-TZVPD single points in PySCF, in four functionals in SMD water, and in ωB97M-V also in C-PCM and a vacuum, 6 runs (28 atoms): 828 to 1,015 s each on 8 vCPUs (AMD EPYC).", "relaxation of the lowest candidates by B3LYP-D4 in C-PCM water, in PySCF (16 atoms): 330 s on 8 vCPUs (AMD EPYC).", "vibrations by B3LYP-D4 in C-PCM water, in PySCF (16 atoms): 358 s on 16 vCPUs (Intel Xeon).", "relaxation of the lowest candidates by B3LYP-D4 in C-PCM water, in PySCF, 4 runs (3 to 12 atoms): 17 to 134 s each on 4 vCPUs (AMD EPYC).", "vibrations by B3LYP-D4 in C-PCM water, in PySCF, 4 runs (3 to 12 atoms): 7 to 235 s each on 4 vCPUs (AMD EPYC, Intel Xeon).", "search by a learned potential (OrbMol-v2) plus a model of solvation, 3 runs (3 to 10 atoms): 10 to 220 s each on 4 vCPUs (AMD EPYC).", "def2-TZVPD single points in PySCF, in four functionals in SMD water, and in ωB97M-V also in C-PCM and a vacuum, 5 runs (3 to 16 atoms): 18 to 539 s each on 4 vCPUs (AMD EPYC)."]}